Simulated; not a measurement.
{"step": "SiH4* → SiH3* + H*", "covered_by": "acac*, 3 in the cell, or 1.7 a nm²", "abbreviations": {"acac": "acetylacetonate, C5H7O2"}, "face": "Mo(110)", "about": "Part of a network of reactions for the thermal atomic layer deposition of Mo on itself. The slab was cut from the crystal at rev-vdW-DF2's lattice (a = 3.149 Å), and is 6.7 Å thick, with its lowest 50% of atoms held. In rev-vdW-DF2's tests of this slab with Cl, CO and an adatom, a finer k-mesh than the energies' moved an energy of adsorption by up to 0.03 eV (1.5%), a wider cell (where the site was the same) by 0.02 eV (0.8%), and more held layers by 0.02 eV (0.9%), where the percentages are of those energies' mean size. ", "method": "Plane-wave PAW DFT in our DFT code. rev-vdW-DF2 made the structures and vibrations, from starts that learned potentials proposed, and r²SCAN+rVV10, optB88-vdW and RPBE are single points on those structures. optB88-vdW is close kin to rev-vdW-DF2, so their agreement shows little. RPBE has no dispersion, so it binds large fragments too weakly, to the slab and to each other. A star marks what is adsorbed. Energies are electronic, with no zero-point energy unless they say so. PET-MAD ran with D3 dispersion. The slab is Mo100, with its lowest 50 atoms held, in a cell of 1.75 nm² by 25 Å, with a dipole correction. Its k-mesh is 2×2 shifted for structures and 3×3 for energies, which are extrapolated from a Gaussian smearing of 0.2 eV. Each energy had a search for lower electronic states. rev-vdW-DF2's also tested for a magnet, and the other methods have spin only where it found one. In a bond or a structure the slab's atoms are marked (s) and the layer's (l), and z is from the slab's highest atom under the layer alone. Atoms count as bonded within 1.22 times the sum of their covalent radii plus 0.1 Å, and hollows of different stacking aren't told apart. Wavenumbers are with the slab held still, so by the reduced mass the stretch of a bond to one of its atoms is too low, by up to about half where that atom is much the lighter. The layer is held still too, so the stretch of a heavy atom's bond to one of its light atoms can be several times too low. The layer's copies are spectators, and whatever the equation names is added to them. Every structure has that same count, which stay whole on the slab but are arranged anew, and its energy is taken against the layer alone, as its own search arranged it, which needn't be the lowest way. What is added can squeeze the spectators into the rest of a small cell, which can cost more than on a wide face at this coverage. Only a metal atom that is added, bare or in a complex, may bond to spectators, and not if one of its ligands is their like. Any other bond to one counts as another species, and so as another step. Whether such a layer would form, or last at a process's temperature, isn't tested here. Each reactant and product is at its lowest found, in a cell of its own with the whole layer. But SiH4* was sought by landing the free molecule, so a lower form may lie behind a barrier. A path may pass through such a form, and the values still count from the given one.", "the_layer_alone_in_rev-vdW-DF2": {"copies_by_their_bonds": {"C to 1 Mo (×2); C to 2 Mo; O to 2 Mo (×2)": 2, "C to 1 Mo (×3); O to 2 Mo; O to 3 Mo": 1}}, "search": "The learned potential PET-MAD began 18 scans and 40 guesses with the bonds half made, tried tops in 32 further arrangements of the spectators, and refined the lowest. DFT tried 3 of its lowest paths, and a lower one may exist. Moves between sites, of the spectators too, are taken to be faster than the step.", "known_errors": ["Against 15 barriers of small molecules on Ru, Rh, Ir and NiAl, derived from measurements (three are those of functionals that match molecular beams, one of them RPBE), the mean absolute error was 0.41 eV (46% of the mean size) in rev-vdW-DF2, 0.50 (55%) in r²SCAN+rVV10, 0.35 (39%) in optB88-vdW and 0.16 (18%) in RPBE. On average rev-vdW-DF2 put the 7 from the gas 0.56 eV (77%) too low, the 5 splittings on the surface 0.29 eV (31%) too low and the 3 recombinations 0.28 eV (22%) too high. In rev-vdW-DF2, 29 differences between them of over 0.2 eV (0.87 on average) were 58% off, and 86% had the right sign. So rev-vdW-DF2 missed our pass mark (0.2 eV and 25%, with differences under 50% off and 85% right in sign). RPBE met it. Trends between faces are barely tested. No measured case had a halogen, a precursor or a large ligand, or was on Mo or a silicide.", "That check is of clean faces. Among spectators only two values were checked, water's binding among O on Ru and CO's barrier to burning among O on Rh (with 0.44 of a layer, against the measured 0.5), and the mean absolute error was 0.18 eV (20% of the mean size) in rev-vdW-DF2, 0.33 (37%) in r²SCAN+rVV10, 0.18 (21%) in optB88-vdW and 0.27 (30%) in RPBE. These are too few for a pass.", "A lower arrangement may exist. A fragment that is no step's reactant has seldom had such a start.", "Of 161 random states and tops on covered faces, a search twice as long from another seed found one lower by over 0.1 eV for 29 (18%), by 1.12 eV at most, and only a higher one for 25. It found one for 1 of the 2 that had none.", "In 14 random cases with no spin in the narrower cells, VASP's r²SCAN+rVV10 gave the saddles' heights over their two ends within 0.008 eV of this program's on average (1.0% of their mean size), and 0.04 eV at worst."], "outcome": "On the lowest proposed path DFT found no saddle, and its start relaxed straight to the products. The top is no stationary point: DFT relaxed it with its reacting coordinates held where PET-MAD's path was highest, and with springs on any other bond within the adsorbate that was about to part.", "top_above_the_reactants_eV": {"covered": {"rev-vdW-DF2": -0.04, "r²SCAN+rVV10": 0.08, "optB88-vdW": -0.12, "RPBE": -0.04, "range": "0.20 eV, of values near zero (0.20 eV without RPBE)"}, "clean": {"rev-vdW-DF2": 0.0, "r²SCAN+rVV10": 0.0, "optB88-vdW": 0.0, "RPBE": 0.0}}, "top_above_the_free_molecule_eV": {"covered": {"rev-vdW-DF2": -2.32, "r²SCAN+rVV10": -2.57, "optB88-vdW": -2.13, "RPBE": -1.55, "range": "1.02 eV, 48% of their mean size (0.44 eV without RPBE)", "signs": "agree"}, "clean": {"rev-vdW-DF2": -2.45, "r²SCAN+rVV10": -2.78, "optB88-vdW": -2.26, "RPBE": -1.83}}, "top_above_the_products_eV": {"covered": {"rev-vdW-DF2": 0.58, "r²SCAN+rVV10": 0.71, "optB88-vdW": 0.59, "RPBE": 0.66, "range": "0.13 eV, 20% of their mean size (0.13 eV without RPBE)"}, "clean": {"rev-vdW-DF2": 0.37, "r²SCAN+rVV10": 0.4, "optB88-vdW": 0.36, "RPBE": 0.36}}, "reaction_energy_eV": {"covered": {"rev-vdW-DF2": -0.62, "r²SCAN+rVV10": -0.63, "optB88-vdW": -0.71, "RPBE": -0.7, "range": "0.09 eV, 14% of their mean size (0.09 eV without RPBE)", "signs": "agree"}, "clean": {"rev-vdW-DF2": -0.37, "r²SCAN+rVV10": -0.39, "optB88-vdW": -0.36, "RPBE": -0.36}}, "entrance": "PET-MAD pressed the molecule through the layer onto the slab and lifted it off in several ways, and DFT relaxed only the highest point of the lowest one or two, with the height of its centre held and springs that keep its bonds from stretching far, which can raise it. A point whose layer then moved by over 0.8 Å is passed over, so the easiest way in may be lower. It lay 5.8 Å from the slab, and at -0.07 eV against the free molecule in rev-vdW-DF2. So no clear barrier over the gas was seen, but the potential may hide one further in. The layer moved by up to 0.7 Å in that relaxation, so a point further in may lie higher.", "rates": {"about": "By transition-state theory, at kT/h over the highest in free energy of the top and the two sides, with no tunnelling, diffusion or count of equivalent paths. Where two fragments meet, a constant is per site, and is to be multiplied by both coverages. The adsorbate's atoms vibrate harmonically on a rigid slab, with imaginary modes and those under 50 cm⁻¹ raised to that, which understates the entropy of what is loosely bound. They leave out the layer's own vibrations and the entropy of its arrangements.", "°C": [200, 300, 400], "forward": {"rev-vdW-DF2_zero_point_change_to_the_top_eV": -0.01, "rev-vdW-DF2_prefactor_over_the_top_at_300_°C_per_s": "4.1e+12", "log10_rate_constant_per_s": {"rev-vdW-DF2": [13.0, 13.0, 13.0], "r²SCAN+rVV10": [11.8, 11.9, 12.0], "optB88-vdW": [13.0, 13.1, 13.1], "RPBE": [13.0, 13.0, 13.0], "range": [1.2, 1.2, 1.1], "range_without_RPBE": [1.2, 1.2, 1.1]}}, "backward": {"rev-vdW-DF2_zero_point_change_to_the_top_eV": 0.01, "rev-vdW-DF2_prefactor_over_the_top_at_300_°C_per_s": "6.2e+12", "log10_rate_constant_per_s": {"rev-vdW-DF2": [6.4, 7.6, 8.4], "r²SCAN+rVV10": [5.1, 6.5, 7.4], "optB88-vdW": [5.4, 6.8, 7.9], "RPBE": [5.6, 7.0, 7.8], "range": [1.3, 1.1, 1.0], "range_without_RPBE": [1.3, 1.1, 1.0]}}, "from_the_gas": {"about": "Of an ideal gas that is trapped at every collision, and then either leaves or takes this step, on 15 sites a nm². It assumes a free way to where the path begins, which may be a ready hole in the layer, so the real chance may be orders of magnitude lower.", "collisions_per_site_and_s_at_10_Pa": [14000.0, 13000.0, 12000.0], "log10_chance_per_collision_if_the_way_in_is_free": {"rev-vdW-DF2": [0.0, 0.0, 0.0], "r²SCAN+rVV10": [0.0, 0.0, 0.0], "optB88-vdW": [0.0, 0.0, 0.0], "RPBE": [0.0, 0.0, 0.0], "range": [0.0, 0.0, 0.0], "range_without_RPBE": [0.0, 0.0, 0.0]}}}, "in_rev-vdW-DF2": {"apart": {"SiH4*": "Si to 3 Mo; H to 1 Mo (×3)", "H*": "H to 3 Mo", "SiH3*": "Si to 3 Mo; H to 1 Mo (×2)"}, "along_the_path": {"top": {"eV_against_the_top_on_the_structures_mesh": 0.0, "parting_Si1–H3_Å": 1.79, "bonded": "Si to 3 Mo; H to 1 Mo (×3)"}, "after": {"eV_against_the_top_on_the_structures_mesh": -0.36, "parting_Si1–H3_Å": 3.19, "bonded": "Si to 3 Mo; H to 1 Mo (×2); H to 3 Mo"}}, "at_the_top": {"bonds_to_the_slab_Å": {"Si1–Mo(s)": [2.49, 2.54, 2.62], "H2–Mo(s)": [1.88], "H3–Mo(s)": [1.82], "H5–Mo(s)": [1.84]}, "own_bonds_Å": {"Si1–H2": 1.69, "Si1–H3": 1.79, "Si1–H4": 1.5, "Si1–H5": 1.72}, "bader_charge_e": -0.7, "bader_charges_e": {"Si1": 1.48, "H2": -0.55, "H3": -0.47, "H4": -0.63, "H5": -0.53}, "work_function_eV": {"the_layer_alone": 3.88, "with_it": 3.93}, "wavenumbers_cm-1": "125 182 277 337 388 561 592 663 857 1109 1145 1374 1497 1549 2116", "to_the_nearest_spectators_Å": ["H5–H(l) 2.28", "H2–H(l) 2.75", "Si1–H(l) 3.39"], "structure_Å": "Si1 0.00 0.00 1.76; H2 -1.40 0.94 1.79; H3 1.06 1.44 1.65; H4 0.18 -0.10 3.24; H5 -0.86 -1.49 1.67; Mo(s) -0.54 -1.60 -0.13; Mo(s) -1.55 1.04 -0.08; Mo(s) 1.34 0.99 -0.09; H(l) -1.10 -3.57 2.56; H(l) -3.46 2.46 2.79; H(l) 3.20 -0.41 2.80"}}, "notes": ["Some of the clean face's values are from a cell of another width.", "The clean face's top is no saddle.", "Where a top lies below the reactants or the products, the barrier is only the rise to the higher of those."], "doubts": ["Some of these results are doubtful; see the notes after them."], "notes_on_the_results": {"doubts": ["In rev-vdW-DF2 3 of 4 starts of SiH4* didn't stay as they were. The lowest of those became SiH3* + H*, 0.41 eV below the given state, which may be short-lived.", "On PET-MAD 41 of 56 starts of SiH4* broke up, so it may split where it reaches the slab, as most of those starts put it in a ready hole in the layer. Its state is only the lowest that stayed whole.", "In rev-vdW-DF2 1 of 2 starts of SiH4* on the clean face didn't stay as they were. The lowest of those became SiH3* + H*, 0.32 eV below the given state, which may be short-lived.", "On PET-MAD 29 of 32 starts of SiH4* on the clean face broke up, so it may split as it lands. Its state is only the lowest that stayed whole.", "In rev-vdW-DF2 1 of 4 starts of SiH3* didn't stay as they were. The lowest of those became SiH2* + H*, 0.14 eV below the given state, which may be short-lived."]}, "run_times": ["a search for a fragment's layers with the learned potential PET-MAD (212 atoms): 4,289 s on 16 vCPUs (AMD EPYC).", "anneals by molecular dynamics, and relaxations with a learned potential, and not DFT (142 atoms): 137 s on one shared H100.", "relaxations with a learned potential, and not DFT (142 atoms): 2 s on one shared H100.", "rev-vdW-DF2 relaxation of a slab in our DFT code, 5 runs (142 atoms): 299 to 521 s each on 16 vCPUs (AMD EPYC).", "a run of our DFT code that needed more memory, 2 runs (142 to 147 atoms): 266 to 395 s each on 16 vCPUs (AMD EPYC).", "rev-vdW-DF2 single point on a slab in our DFT code, with a search for lower electronic states, 2 runs (142 to 147 atoms): 321 to 374 s each on 32 vCPUs (AMD EPYC).", "a search for a fragment's poses with the learned potential PET-MAD (105 atoms): 408 s on 16 vCPUs (Intel Xeon).", "a search for a step's saddles with the learned potential PET-MAD, 2 runs (105 to 147 atoms): 942 to 1,335 s each on 16 vCPUs (Intel Xeon).", "a search for a fragment's poses among spectators with the learned potential PET-MAD (147 atoms): 1,087 s on 16 vCPUs (AMD EPYC).", "rev-vdW-DF2 search for a saddle and its ends in our DFT code, with the learned potential PET-MAD choosing the steps (147 atoms): 1,372 s on 16 vCPUs (Intel Xeon).", "rev-vdW-DF2 single point on a slab in our DFT code, with a search for lower electronic states, 2 runs (142 atoms): 791 to 836 s each on 16 vCPUs (AMD EPYC, Intel Xeon).", "r²SCAN+rVV10 single point on a slab in our DFT code, with a search for lower electronic states, 2 runs (142 to 147 atoms): 429 to 459 s each on 16 vCPUs (AMD EPYC, Intel Xeon).", "optB88-vdW single point on a slab in our DFT code, with a search for lower electronic states, 2 runs (142 to 147 atoms): 150 to 201 s each on 16 vCPUs (AMD EPYC).", "RPBE single point on a slab in our DFT code, with a search for lower electronic states, 2 runs (142 to 147 atoms): 248 to 298 s each on 16 vCPUs (Intel Xeon).", "rev-vdW-DF2 force constants of an adsorbate by finite differences in our DFT code (147 atoms): 1,377 s on 16 vCPUs (Intel Xeon)."]}